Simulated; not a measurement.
{"material": "amorphous Zn₄₈In₃₉Sn₁₃ oxide", "nominal_atomic_percent": {"In": 16.77, "O": 56.99, "Sn": 5.59, "Zn": 20.65}, "how_its_cells_were_made": "The learned potential PET-MAD-S 1.6 cooled 6 melts of about 100 atoms (starting temperature 2800 to 3100 K) at 61 to 68 K/ps, with its pressure corrected to DFT's, to 45% of their starting temperature, and then to 300 K in a few ps. VASP, in r²SCAN+rVV10 without spin, then relaxed each glass's atoms and volume at 0 K. Springs kept the hot anions from pairing. So fast a quench leaves more disorder than a real glass has, and the composition may really crystallise or unmix.", "cell": "Number 1 of 6. One cell's values scatter about the glass's.", "atoms_in_the_cell": {"In": 16, "O": 56, "Sn": 6, "Zn": 20}, "structure": {"method": "A learned potential's quench, last relaxed in r²SCAN+rVV10 by our DFT code.", "cubic_cell_side_angstrom": 10.764, "positions_angstrom": {"In": [[7.91, 8.44, 3.32], [6.68, 9.26, 0.32], [9.41, 2.86, 7.21], [3.99, 10.19, 9.46], [3.85, 8.64, 5.8], [4.02, 4.61, 0.71], [1.28, 1.59, 0.34], [9.18, 10.46, 9.21], [7.06, 5.25, 8.8], [1.81, 9.83, 3.52], [6.9, 8.19, 7.79], [4.12, 6.84, 9.19], [9.51, 7.5, 10.72], [2.56, 3.5, 3.22], [9.88, 9.96, 6.08], [1.79, 0.7, 7.21]], "O": [[0.93, 0.08, 5.23], [6.06, 8.18, 2.04], [2.59, 1.03, 9.47], [6.84, 10.24, 3.62], [6.57, 3.33, 8.23], [0.69, 2.42, 7.27], [1.05, 5.13, 7.42], [0.01, 6.01, 0.58], [7.55, 6.52, 3.9], [4.68, 10.5, 0.89], [9.42, 4.57, 5.81], [0.6, 5.99, 3.71], [5.71, 9.18, 6.44], [0.52, 3.28, 10.16], [5.56, 4.86, 2.26], [1.0, 3.13, 4.51], [2.75, 5.77, 10.31], [8.65, 1.64, 8.68], [8.1, 6.52, 7.22], [8.22, 5.83, 10.67], [5.55, 5.57, 10.31], [10.74, 7.28, 8.96], [4.53, 7.0, 4.63], [2.47, 8.66, 9.72], [0.23, 10.08, 7.94], [3.01, 7.19, 7.36], [9.97, 3.76, 2.06], [5.18, 2.67, 10.71], [2.04, 8.16, 4.75], [4.33, 2.31, 3.31], [6.09, 1.41, 5.67], [10.7, 7.76, 6.47], [1.22, 8.45, 1.98], [8.79, 8.82, 1.43], [9.69, 9.07, 4.2], [9.28, 4.54, 8.67], [2.95, 9.81, 7.38], [8.12, 8.59, 9.58], [7.34, 2.78, 3.41], [3.31, 3.88, 8.12], [9.24, 0.95, 2.97], [2.8, 2.83, 1.19], [3.17, 4.67, 5.15], [7.59, 0.35, 10.74], [6.0, 4.39, 5.56], [5.38, 8.61, 9.48], [8.15, 9.94, 7.29], [5.44, 0.86, 8.65], [3.37, 1.98, 6.3], [1.13, 0.67, 2.32], [3.83, 10.15, 4.09], [9.17, 1.33, 5.66], [5.59, 6.39, 7.72], [10.72, 10.6, 10.75], [2.88, 5.41, 2.39], [7.95, 3.25, 0.26]], "Sn": [[9.76, 4.36, 0.08], [7.65, 1.1, 4.36], [10.05, 6.04, 7.41], [2.07, 3.65, 6.45], [6.9, 1.97, 9.74], [1.43, 8.32, 7.94]], "Zn": [[0.1, 7.57, 4.53], [4.65, 5.73, 6.14], [1.34, 9.2, 0.3], [5.09, 9.74, 2.72], [9.95, 10.35, 1.83], [0.07, 1.46, 4.08], [5.71, 3.67, 3.78], [1.71, 4.6, 9.23], [4.27, 1.09, 4.84], [3.98, 2.41, 9.12], [6.37, 0.1, 7.07], [2.64, 6.36, 4.18], [8.54, 2.45, 1.94], [6.89, 5.0, 0.96], [10.26, 4.44, 3.9], [5.37, 2.96, 6.75], [4.41, 1.58, 1.43], [1.31, 6.44, 1.85], [7.65, 5.45, 5.47], [5.67, 6.57, 3.18]]}}, "density": {"method": "The volume that VASP's r²SCAN+rVV10 gave after the learned potential's quench.", "known_error": "It was 4% from the measured density (root mean square) in 45 oxide glasses and dense films.", "g_per_cm3": 6.33}, "thermal_conductivity": {"method": "Calculated by the harmonic theory of Allen and Feldman, in r²SCAN+rVV10 without spin, by our plane-wave PAW DFT code. That relaxed the cell's atoms again at its volume, to 0.003 eV/Å, and found its force constants by perturbation theory, at 500 eV and Γ. They were interpolated to 4×4×4 wavevectors, with the long-ranged forces of the Born charges. A mode's diffusivity sums its couplings to the others by the heat flux, and we gave that sum's delta function a Gaussian's standard deviation of 0.99 meV, which is four spacings of the lower half of the modes. The modes have Bose–Einstein statistics, and the structure is frozen at every temperature. Anharmonicity, the long free paths of sound waves, any electrons' heat and a film's interfaces are left out.", "known_error": "It usually reads low, and it failed its check on films. For about 55 bulk oxide glasses at room temperature, it gave a median 0.8 of the measured value, and 0.65 to 1.1 for eight in ten. About a quarter of those were measured as diffusivities, which we multiplied by our own heat capacities. For 19 oxide and nitride films the median was 0.8 too, but that range was 0.5 to 1.6, and it predicted the changes between one laboratory's films no better than assuming none. In–Zn and In–Ga–Zn oxides read 0.45 to 0.75, and no oxide of Hf or Zr could be checked. Other temperatures are nearly unchecked, and the cold values can be much lower still, as Si₃N₄'s was at 100 K.", "at_300_k_w_per_m_k": 0.786, "along_x_y_and_z_at_300_k_w_per_m_k": [0.788, 0.799, 0.771], "by_temperature_w_per_m_k": {"100 K": 0.454, "150 K": 0.589, "200 K": 0.681, "250 K": 0.744, "300 K": 0.786, "400 K": 0.837, "500 K": 0.865, "600 K": 0.881}}, "dielectric_response": {"method": "Perturbation theory in r²SCAN+rVV10 by our DFT code, on a shifted 2×2×2 mesh, with the ions' part from the harmonic modes at Γ. One soft mode can dominate that part in a cell.", "known_error": "These weren't themselves checked against measurements. In 356 oxide cells both constants were a median 2% above those of a method in VASP, whose static constant erred by about 25% against measured oxides. That one was 1.6 to 1.8 times too high for five of nine films with much La or Zr, and only 0.4 to 0.6 of the four highest measured constants, those of Nb₂O₅, SrTa₂O₆, LaLuO₃ and a bismuth borate.", "electronic_dielectric_constant": 4.43, "static_dielectric_constant": 13.9, "mean_born_charges_e": {"In": 3.25, "O": -2.11, "Sn": 3.96, "Zn": 2.13}}, "run_times": ["r²SCAN+rVV10 relaxation, perturbation theory with a field and Allen–Feldman sums in our DFT code (98 atoms): 708 s on 16 vCPUs (AMD EPYC)."]}